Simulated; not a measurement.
{"property": "core-level binding energies and their shifts (XPS)", "surface": "bare monoclinic HfO₂(001)", "species": "C4F6 (hexafluorobutadiene), after a reaction on the surface. It is split into C4F4 (bonded to the surface's Hf and O) and 2 × F (bonded to the surface's Hf). Within the adsorbate 2 C–F bonds opened. Within the slab 1 Hf–O bond opened and 2 Hf–O bonds formed.", "structure_from": "r²SCAN+rVV10 in our DFT code relaxed it, after a search with a learned potential. That search was for the whole adsorbate and met this product on the way, so other products may lie lower, and the barrier to it wasn't calculated. In that functional it lies at -6.03 eV from the clean slab and the free adsorbate.", "series": ["Core levels of the products of the adsorption of the fluorocarbons on bare monoclinic HfO₂(001), changing the carbon frame", "Core levels of the products of the adsorption of C4F6 on monoclinic HfO₂(001), changing how the surface is ended"], "slab": "The slab was cut from the bulk crystal, with 4 trilayers, of which the lowest is held. Its back is bare and relaxed. Here its cell has 64 O, 32 Hf, 6 F and 4 C in all, on 1.06 nm², which makes 0.95 of the added species per nm². The clean face is metastable, as a rearranged form of a slab of 96 atoms lies about 0.4 eV lower in r²SCAN+rVV10.", "definition": "A binding energy is the energy that takes one electron out of that atom's core shell, with the other electrons relaxed and the nuclei held, as in the main line of an X-ray photoelectron spectrum (XPS). It counts from the clean face's vacuum level, with the substrate's own lines held where they are on the clean face, as spectra are aligned in practice. A measured spectrum counts from the sample's Fermi level, and so lies several eV lower, so it's the distances between the lines here, the substrate's included, that compare with one. A shift is this line less the other, so that a positive one is a higher binding energy. Its initial-state part is the change in the depth of the shell's Kohn–Sham level without a hole, and its final-state part is the rest, which is negative where the hole is better screened. Satellites, multiplets and vibrations are left out.", "method": "Plane-wave PAW DFT in VASP 6.6.1, in r²SCAN, HSE06 and PBEsol, all on that one structure, with a cutoff of 450 eV, real-space projectors, Gaussian smearing of 0.05 eV, the Γ point, and the Coulomb kernel cut off across the vacuum. The PAW files are O, Hf_sv_GW, F and C. Each energy is the difference of two self-consistent total energies, with and without the hole (ΔSCF). The hole is spherical and has no spin, and the rest of the core is frozen. The runs have no spin. The electron leaves the slab. Our own classical correction turns the thin slab, with a hole in every cell, into a thick solid with one hole. It treats the hole as a charge in a layered dielectric (after Komsa and Pasquarello, Phys. Rev. Lett. 110, 095505, 2013), whose permittivity is the slab's own answer to a field in r²SCAN. With a hole the bands' fillings are held, with few or no empty bands, so VASP's warnings of too few bands and of their order are expected. The energy is minimised until a step gains under 3 meV, or for at most 16 steps (twice, if those still gain over 30), in PBEsol from the ground state's orbitals, and then in each other functional from the last one's. That aims at the state which grows out of the ground state, though where the hole pulls an empty level down, electrons can drift into it. Charges are Bader's, from critic2, and count the hole's own. They're only a rough guide to a shift, since a hole makes its atom's basin swell, and the border between two atoms of one element moves easily. So a species' gain of Bader electrons overstates what the hole draws from the slab, most of all where its atom is bonded to the surface. A bond here is a distance within about 0.4 Å of the sum of two covalent radii.", "scale": "The calculation gives only differences, so each functional is made to match one measured line of each element, which no shift depends on: F 1s at 694.31 eV in HF gas (as given by Beach, 1985); C 1s at 290.84 eV in CH4 gas (as given by Wang and Chong, 2025); Hf 4f7/2 at 14.2 eV from the Fermi level in hafnium (as given by the X-Ray Data Booklet), with HSE06 made to match r²SCAN on HfCl4 gas instead; O 1s at 539.9 eV in H2O gas (as given by Ozaki et al., 2016). ", "known_errors": "Our lab check was on OH, water and small molecules on oxides, half of them on TiO₂. r²SCAN missed 14 measured shifts between two lines of one element in one sample by 0.30 eV on average, or 11% of their mean size (HSE06 by 0.31 eV and PBEsol by 0.29 eV), and by 1.1 at most, and had the right sign in 14 of the 14 of 0.2 eV or more. It missed 4 distances between lines of unlike elements by 0.34 eV on average, or 0.16% (HSE06 by 0.26 eV and PBEsol by 0.53 eV), and by 0.5 at most. That met our own marks. It had no case like this one, with such a species on this sort of substrate, so these values' errors may be larger. A transition metal's own line in a compound is less sure: r²SCAN missed 6 measured shifts of Ti, Cr, Fe and Co between gases by 0.45 eV on average, or 18% (HSE06 by 0.30 eV). The scale of Hf is set in a metallic crystal, and carries over to other materials less well. On such scales r²SCAN's binding energies of gases were off from measurements by -0.1 to +0.1 eV for Sn, -1.2 to -0.3 eV for Ti, -1.1 to -0.3 eV for Cr, +0.3 to +0.4 eV for Fe and +0.2 to +0.9 eV for Co (at most 0.3%), and no other element was tested. A distance between such a line and another element's has that error too, and shifts between like compounds should be surer. On the molecules by which we chose the PAW files, r²SCAN's shifts differed on average from those of all-electron PySCF, whose whole core relaxes, by 0.03 eV for F (3%; 8 molecules; 0.01 eV in the final-state part alone), 0.05 eV for C (1%; 10 molecules; 0.03 eV in the final-state part alone), 0.04 eV for Hf (2%; 3 molecules; 0.25 eV in the final-state part alone) and 0.03 eV for O (2%; 8 molecules; 0.05 eV in the final-state part alone). In tests on a few insulators and semiconductors, a line moved by 0.03 eV on average and 0.16 at most with the holes twice as far apart, at the same coverage (21 holes, in PBEsol); by 0.03 eV on average and 0.10 at most with a thicker slab (9 holes, in PBEsol); by 0.01 eV on average and 0.08 at most with a finer k-mesh (15 holes, in PBEsol); by 0.03 eV on average and 0.13 at most with a cutoff of 600 eV and exact projectors (9 holes, in r²SCAN). Between our thin slabs of one compound, the distance of the substrate's own lines from each other varies by up to about 0.4 eV (0.7 in SrTiO₃). No shift of a surface species from a free molecule was checked against measurements, and such a one also has the error of the face's vacuum level. The lines are for this coverage, and include the field of the species in the other cells. In three PBEsol tests outside metals, a quarter of the coverage moved a line by 0.14 to 0.37 eV, or 14 to 27% of the species' change to the vacuum level. A line also depends on its structure: bonds 0.02 Å shorter moved one molecule's Hf 4f by 0.22 eV.", "not_calculated": "The lines of 2 further sorts of atom in or beside the species.", "substrate": {"about": "Its own lines are of a hole on one atom near the clean slab's middle, which is only 5 Å under its outermost atoms, moved by their initial-state shifts to the mean of that element's atoms there.", "binding_energy_eV": {"Hf 4f7/2": {"r²SCAN": 22.11, "HSE06": 22.1, "PBEsol": 21.76}, "O 1s": {"r²SCAN": 536.05, "HSE06": 536.04, "PBEsol": 536.18}}, "standard_deviation_of_those_atoms'_levels_in_r²SCAN_eV": {"Hf": 0.02, "O": 0.19}, "electronic_permittivity_in_the_slab's_middle_in_r²SCAN": 4.3, "change_of_the_vacuum_level_from_the_clean_face's_in_r²SCAN_eV": 0.36}, "lines": [{"line": "F 1s", "atom": "F1", "which_is": "F, bonded to 2 Hf of the surface", "atoms_like_it_with_itself": 1, "bond_lengths_ang": {"surface Hf": [2.08, 2.16]}, "height_over_the_clean_face's_outermost_heavy_atom_ang": 0.3, "binding_energy_eV": {"r²SCAN": 690.24, "HSE06": 690.18, "PBEsol": 690.27}, "shifts": [{"from": "free C4F6's F bonded to C (the mean of 4 such atoms, at 694.78 eV in r²SCAN)", "eV": {"r²SCAN": -4.54, "HSE06": -4.65, "PBEsol": -4.49}, "initial-state_part_in_r²SCAN_eV": -2.63, "final-state_part_in_r²SCAN_eV": -1.91}], "in_r²SCAN": {"bader_charge_without_and_with_the_hole_e": [-0.75, -0.02], "species'_gain_of_bader_electrons_with_the_hole": 0.19, "correction_for_the_hole's_images_already_included_eV": 3.0}}, {"line": "F 1s", "atom": "F2", "which_is": "F, bonded to 2 Hf of the surface", "atoms_like_it_with_itself": 1, "bond_lengths_ang": {"surface Hf": [2.11, 2.12]}, "height_over_the_clean_face's_outermost_heavy_atom_ang": 0.1, "binding_energy_eV": {"r²SCAN": 690.73, "HSE06": 690.68, "PBEsol": 690.72}, "shifts": [{"from": "free C4F6's F bonded to C (the mean of 4 such atoms, at 694.78 eV in r²SCAN)", "eV": {"r²SCAN": -4.04, "HSE06": -4.15, "PBEsol": -4.04}, "initial-state_part_in_r²SCAN_eV": -2.07, "final-state_part_in_r²SCAN_eV": -1.97}], "in_r²SCAN": {"bader_charge_without_and_with_the_hole_e": [-0.76, -0.02], "species'_gain_of_bader_electrons_with_the_hole": 0.18, "correction_for_the_hole's_images_already_included_eV": 2.99}}, {"line": "C 1s", "atom": "C3", "which_is": "C in C4F4, bonded to 2 C, and to Hf of the surface", "atoms_like_it_with_itself": 1, "bond_lengths_ang": {"C": [1.34, 1.49], "surface Hf": [2.34]}, "height_over_the_clean_face's_outermost_heavy_atom_ang": 0.7, "doubt": "Its energy was slow to settle, probably as electrons drifted into a level that the hole pulls down. So every functional's value may include some or all of that transfer, and a measured line may be split, or lie higher. ", "binding_energy_eV": {"r²SCAN": 290.04, "HSE06": 290.27, "PBEsol": 290.13}, "shifts": [{"from": "free C4F6's C bonded to 2 C and F", "eV": {"r²SCAN": -4.12, "HSE06": -4.05, "PBEsol": -3.97}, "initial-state_part_in_r²SCAN_eV": -1.93, "final-state_part_in_r²SCAN_eV": -2.19}], "in_r²SCAN": {"bader_charge_without_and_with_the_hole_e": [-0.1, -1.14], "species'_gain_of_bader_electrons_with_the_hole": 0.43, "correction_for_the_hole's_images_already_included_eV": 3.15}}, {"line": "F 1s", "atom": "F4", "which_is": "F in C4F4, bonded to C, and to Hf of the surface", "atoms_like_it_with_itself": 1, "bond_lengths_ang": {"C": [1.55], "surface Hf": [2.31]}, "height_over_the_clean_face's_outermost_heavy_atom_ang": 0.7, "binding_energy_eV": {"r²SCAN": 691.58, "HSE06": 691.57, "PBEsol": 691.55}, "shifts": [{"from": "free C4F6's F bonded to C (the mean of 4 such atoms, at 694.78 eV in r²SCAN)", "eV": {"r²SCAN": -3.19, "HSE06": -3.26, "PBEsol": -3.21}, "initial-state_part_in_r²SCAN_eV": -0.91, "final-state_part_in_r²SCAN_eV": -2.28}], "in_r²SCAN": {"bader_charge_without_and_with_the_hole_e": [-0.62, 0.03], "species'_gain_of_bader_electrons_with_the_hole": 0.25, "correction_for_the_hole's_images_already_included_eV": 3.13}}, {"line": "C 1s", "atom": "C5", "which_is": "C in C4F4, bonded to 2 F and C, and to O of the surface", "atoms_like_it_with_itself": 1, "bond_lengths_ang": {"F": [1.33, 1.55], "C": [1.49], "surface O": [1.31]}, "height_over_the_clean_face's_outermost_heavy_atom_ang": 1.0, "doubt": "Its energy was slow to settle, probably as electrons drifted into a level that the hole pulls down. So every functional's value may include some or all of that transfer, and a measured line may be split, or lie higher. ", "binding_energy_eV": {"r²SCAN": 296.54, "HSE06": 296.92, "PBEsol": 296.31}, "shifts": [{"from": "free C4F6's C bonded to 2 F and C", "eV": {"r²SCAN": 0.45, "HSE06": 0.65, "PBEsol": 0.34}, "initial-state_part_in_r²SCAN_eV": 1.48, "final-state_part_in_r²SCAN_eV": -1.03}], "in_r²SCAN": {"bader_charge_without_and_with_the_hole_e": [1.67, 0.59], "species'_gain_of_bader_electrons_with_the_hole": 0.87, "correction_for_the_hole's_images_already_included_eV": 3.17}}, {"line": "C 1s", "atom": "C6", "which_is": "C in C4F4, bonded to F and C, and to O of the surface", "atoms_like_it_with_itself": 1, "bond_lengths_ang": {"F": [1.3], "C": [1.45], "surface O": [1.24]}, "height_over_the_clean_face's_outermost_heavy_atom_ang": 1.2, "rerun": "So r²SCAN and HSE06 were run again from r²SCAN's own ground state, which stops sooner, with less of that transfer, and those are the values here. Where a transfer is real, the first value may be the better one. PBEsol's correction for the images takes the new dipole too. At first r²SCAN gave 295.46 eV.", "doubt": "Its energy was slow to settle, probably as electrons drifted into a level that the hole pulls down. So every functional's value may include some or all of that transfer, and a measured line may be split, or lie higher. ", "binding_energy_eV": {"r²SCAN": 295.71, "HSE06": 296.18, "PBEsol": 295.43}, "shifts": [{"from": "free C4F6's C bonded to 2 F and C", "eV": {"r²SCAN": -0.38, "HSE06": -0.09, "PBEsol": -0.53}, "initial-state_part_in_r²SCAN_eV": 1.27, "final-state_part_in_r²SCAN_eV": -1.65}], "in_r²SCAN": {"bader_charge_without_and_with_the_hole_e": [1.56, 0.49], "species'_gain_of_bader_electrons_with_the_hole": 1.05, "correction_for_the_hole's_images_already_included_eV": 3.11}}, {"line": "F 1s", "atom": "F7", "which_is": "F in C4F4, bonded to C", "atoms_like_it_with_itself": 2, "bond_lengths_ang": {"C": [1.34]}, "height_over_the_clean_face's_outermost_heavy_atom_ang": 2.8, "binding_energy_eV": {"r²SCAN": 692.67, "HSE06": 692.72, "PBEsol": 692.67}, "shifts": [{"from": "free C4F6's F bonded to C (the weighted mean of 6 such atoms, at 694.24 eV in r²SCAN, which lie from 693.71 to 694.79)", "eV": {"r²SCAN": -1.57, "HSE06": -1.58, "PBEsol": -1.55}, "initial-state_part_in_r²SCAN_eV": -0.16, "final-state_part_in_r²SCAN_eV": -1.41}], "in_r²SCAN": {"bader_charge_without_and_with_the_hole_e": [-0.64, 0.07], "species'_gain_of_bader_electrons_with_the_hole": 0.3, "correction_for_the_hole's_images_already_included_eV": 3.38}}, {"line": "F 1s", "atom": "F8", "which_is": "F in C4F4, bonded to C", "atoms_like_it_with_itself": 1, "bond_lengths_ang": {"C": [1.3]}, "height_over_the_clean_face's_outermost_heavy_atom_ang": 2.1, "binding_energy_eV": {"r²SCAN": 694.01, "HSE06": 694.12, "PBEsol": 693.94}, "shifts": [{"from": "free C4F6's F bonded to C (the mean of 4 such atoms, at 694.78 eV in r²SCAN)", "eV": {"r²SCAN": -0.77, "HSE06": -0.71, "PBEsol": -0.82}, "initial-state_part_in_r²SCAN_eV": 0.77, "final-state_part_in_r²SCAN_eV": -1.54}], "in_r²SCAN": {"bader_charge_without_and_with_the_hole_e": [-0.63, 0.07], "species'_gain_of_bader_electrons_with_the_hole": 0.36, "correction_for_the_hole's_images_already_included_eV": 3.27}}, {"line": "C 1s", "atom": "C9", "which_is": "C in C4F4, bonded to F and 2 C", "atoms_like_it_with_itself": 1, "bond_lengths_ang": {"F": [1.34], "C": [1.34, 1.45]}, "height_over_the_clean_face's_outermost_heavy_atom_ang": 1.5, "doubt": "Its energy was slow to settle, probably as electrons drifted into a level that the hole pulls down. So every functional's value may include some or all of that transfer, and a measured line may be split, or lie higher. ", "binding_energy_eV": {"r²SCAN": 293.13, "HSE06": 293.29, "PBEsol": 293.08}, "shifts": [{"from": "free C4F6's C bonded to 2 C and F", "eV": {"r²SCAN": -1.03, "HSE06": -1.04, "PBEsol": -1.02}, "initial-state_part_in_r²SCAN_eV": 0.67, "final-state_part_in_r²SCAN_eV": -1.7}], "in_r²SCAN": {"bader_charge_without_and_with_the_hole_e": [0.55, -0.48], "species'_gain_of_bader_electrons_with_the_hole": 0.38, "correction_for_the_hole's_images_already_included_eV": 3.17}}, {"line": "Hf 4f7/2", "atom": "Hf10", "which_is": "surface Hf bonded to 5 O, and to F and C of the species", "atoms_like_it_with_itself": 1, "bond_lengths_ang": {"O": [2.04, 2.07, 2.08, 2.1, 2.43], "species F": [2.11], "species C": [2.34]}, "height_over_the_clean_face's_outermost_heavy_atom_ang": -1.4, "binding_energy_eV": {"r²SCAN": 22.39, "HSE06": 22.4, "PBEsol": 22.02}, "shifts": [{"from": "the substrate's own line", "eV": {"r²SCAN": 0.28, "HSE06": 0.3, "PBEsol": 0.26}, "initial-state_part_in_r²SCAN_eV": 0.18, "final-state_part_in_r²SCAN_eV": 0.1}], "in_r²SCAN": {"bader_charge_without_and_with_the_hole_e": [2.6, 2.73], "correction_for_the_hole's_images_already_included_eV": 2.88}}, {"line": "O 1s", "atom": "O11", "which_is": "surface O bonded to 2 Hf, and to C of the species", "atoms_like_it_with_itself": 1, "bond_lengths_ang": {"Hf": [2.17, 2.3], "species C": [1.31]}, "height_over_the_clean_face's_outermost_heavy_atom_ang": 0.1, "binding_energy_eV": {"r²SCAN": 538.05, "HSE06": 538.07, "PBEsol": 538.08}, "shifts": [{"from": "the substrate's own line", "eV": {"r²SCAN": 2.01, "HSE06": 2.03, "PBEsol": 1.89}, "initial-state_part_in_r²SCAN_eV": 1.02, "final-state_part_in_r²SCAN_eV": 0.99}], "in_r²SCAN": {"bader_charge_without_and_with_the_hole_e": [-1.28, -0.76], "correction_for_the_hole's_images_already_included_eV": 3.06}}, {"line": "O 1s", "atom": "O12", "which_is": "surface O bonded to 2 Hf, and to C of the species", "atoms_like_it_with_itself": 1, "bond_lengths_ang": {"Hf": [2.41, 2.43], "species C": [1.24]}, "height_over_the_clean_face's_outermost_heavy_atom_ang": 0.1, "doubt": "Its energy was slow to settle, probably as electrons drifted into a level that the hole pulls down. So every functional's value may include some or all of that transfer, and a measured line may be split, or lie higher. ", "binding_energy_eV": {"r²SCAN": 539.29, "HSE06": 539.35, "PBEsol": 539.24}, "shifts": [{"from": "the substrate's own line", "eV": {"r²SCAN": 3.24, "HSE06": 3.31, "PBEsol": 3.06}, "initial-state_part_in_r²SCAN_eV": 2.51, "final-state_part_in_r²SCAN_eV": 0.73}], "in_r²SCAN": {"bader_charge_without_and_with_the_hole_e": [-1.25, -0.75], "correction_for_the_hole's_images_already_included_eV": 3.06}}, {"line": "Hf 4f7/2", "atom": "Hf13", "which_is": "surface Hf bonded to 6 O, and to F of the species", "atoms_like_it_with_itself": 1, "bond_lengths_ang": {"O": [1.97, 2.07, 2.09, 2.17, 2.23, 2.62], "species F": [2.16]}, "height_over_the_clean_face's_outermost_heavy_atom_ang": -1.1, "binding_energy_eV": {"r²SCAN": 21.82, "HSE06": 21.8, "PBEsol": 21.49}, "shifts": [{"from": "the substrate's own line", "eV": {"r²SCAN": -0.29, "HSE06": -0.3, "PBEsol": -0.26}, "initial-state_part_in_r²SCAN_eV": -0.48, "final-state_part_in_r²SCAN_eV": 0.19}], "in_r²SCAN": {"bader_charge_without_and_with_the_hole_e": [2.64, 2.79], "correction_for_the_hole's_images_already_included_eV": 2.88}}, {"line": "Hf 4f7/2", "atom": "Hf14", "which_is": "surface Hf bonded to 6 O, and to F of the species", "atoms_like_it_with_itself": 1, "bond_lengths_ang": {"O": [1.92, 1.98, 2.08, 2.17, 2.32, 2.62], "species F": [2.31]}, "height_over_the_clean_face's_outermost_heavy_atom_ang": -1.1, "binding_energy_eV": {"r²SCAN": 22.31, "HSE06": 22.32, "PBEsol": 21.95}, "shifts": [{"from": "the substrate's own line", "eV": {"r²SCAN": 0.19, "HSE06": 0.22, "PBEsol": 0.2}, "initial-state_part_in_r²SCAN_eV": 0.0, "final-state_part_in_r²SCAN_eV": 0.19}], "in_r²SCAN": {"bader_charge_without_and_with_the_hole_e": [2.6, 2.75], "correction_for_the_hole's_images_already_included_eV": 2.89}}, {"line": "Hf 4f7/2", "atom": "Hf15", "which_is": "surface Hf bonded to 5 O, and to F of the species", "atoms_like_it_with_itself": 1, "bond_lengths_ang": {"O": [2.01, 2.01, 2.05, 2.15, 2.19], "species F": [2.12]}, "height_over_the_clean_face's_outermost_heavy_atom_ang": -0.9, "binding_energy_eV": {"r²SCAN": 21.8, "HSE06": 21.78, "PBEsol": 21.48}, "shifts": [{"from": "the substrate's own line", "eV": {"r²SCAN": -0.32, "HSE06": -0.32, "PBEsol": -0.28}, "initial-state_part_in_r²SCAN_eV": -0.53, "final-state_part_in_r²SCAN_eV": 0.21}], "in_r²SCAN": {"bader_charge_without_and_with_the_hole_e": [2.65, 2.8], "correction_for_the_hole's_images_already_included_eV": 2.88}}, {"line": "Hf 4f7/2", "atom": "Hf16", "which_is": "surface Hf bonded to 5 O, and to F of the species", "atoms_like_it_with_itself": 1, "bond_lengths_ang": {"O": [1.92, 2.01, 2.09, 2.15, 2.41], "species F": [2.08]}, "height_over_the_clean_face's_outermost_heavy_atom_ang": -0.9, "binding_energy_eV": {"r²SCAN": 22.43, "HSE06": 22.45, "PBEsol": 22.09}, "shifts": [{"from": "the substrate's own line", "eV": {"r²SCAN": 0.32, "HSE06": 0.35, "PBEsol": 0.33}, "initial-state_part_in_r²SCAN_eV": 0.06, "final-state_part_in_r²SCAN_eV": 0.26}], "in_r²SCAN": {"bader_charge_without_and_with_the_hole_e": [2.61, 2.76], "correction_for_the_hole's_images_already_included_eV": 2.88}}], "agreement_of_the_functionals": {"shifts_whose_sign_they_agree_on": 15, "shifts_whose_sign_they_disagree_on": 0, "other_shifts_within_0.1_eV_of_zero_in_one_or_more": 1, "their_mean_span": "0.12 eV, or 7% of the shifts' mean size"}, "clean_face's_top_atoms'_binding_energies_in_r²SCAN_eV": ["O bonded to 2 Hf, 0.3 Å deep: 535.15", "Hf bonded to 5 O, 0.9 Å deep: 22.14", "Hf bonded to 6 O, 1.1 Å deep: 21.97", "O bonded to 3 Hf, 1.7 Å deep: 536.33", "O bonded to 4 Hf, 2.0 Å deep: 536.36", "O bonded to 4 Hf, 2.6 Å deep: 536.13"], "structure": {"about": "In Å, with z along the outward normal. The atoms with lines are numbered, and the rest of the species and the slab's nearest atoms follow.", "cell_ang": [[10.179, 0.0, 0.0], [0.0, 10.368, 0.0], [0.0, 0.0, 23.0]], "atoms": ["F1 0.00 0.00 0.00", "F2 4.96 -0.15 -0.25", "C3 4.00 -2.61 0.34", "F4 6.30 -2.98 0.40", "C5 4.96 -3.70 0.66", "C6 2.48 -0.82 0.86", "F7 2.92 -2.44 2.48", "F8 1.86 -0.21 1.82", "C9 3.16 -2.06 1.22", "Hf10 4.11 -1.43 -1.69", "O11 5.08 -4.71 -0.17", "O12 2.51 -0.30 -0.26", "Hf13 -1.16 -1.20 -1.37", "Hf14 6.80 -4.32 -1.42", "Hf15 6.15 1.30 -1.25", "Hf16 1.02 1.35 -1.21", "F 5.05 -4.06 1.94", "O 8.15 -5.26 -0.41", "O -0.01 2.67 -0.26", "O -2.50 0.10 -0.74", "O 7.57 -2.58 -1.97", "O 2.45 2.61 -1.84", "O 4.99 2.69 -0.37", "O 2.43 -2.54 -2.02", "O 7.49 2.66 -1.98", "O 5.13 -2.85 -2.79", "O -0.11 -2.67 -0.35", "O 3.09 -0.39 -3.17", "O 5.47 -5.49 -2.51", "O 0.40 -0.19 -2.49", "O 5.56 -0.24 -2.64", "O 0.05 2.32 -2.87", "O 5.18 2.25 -2.97", "O -1.90 -0.55 -3.36", "Hf 3.86 -6.32 -1.28", "O 7.99 -5.40 -3.09", "O 0.08 -2.87 -2.98", "O 2.44 -5.14 -0.49", "Hf -1.10 3.75 -1.47", "Hf 1.55 -1.72 -3.79", "Hf 1.61 3.45 -3.74"]}, "run_times": ["the ground state of a slab in VASP, in PBEsol and then r²SCAN and then HSE06, with its answer to a field (106 atoms): 2,270 s on 16 vCPUs (AMD EPYC).", "a core hole of a slab in VASP, in PBEsol and then r²SCAN and then HSE06, 16 runs (106 atoms): 1,244 to 3,832 s each on 16 vCPUs (AMD EPYC, Intel Xeon).", "a core hole of a slab in VASP, in r²SCAN and then HSE06 (106 atoms): 1,331 s on 16 vCPUs (Intel Xeon)."]}